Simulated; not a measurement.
{"formula": "BaSb2B4O12", "space_group": "C2/c", "property": "Seebeck coefficient against doping and temperature", "of": {"carriers": "electrons"}, "method": {"name": "Boltzmann equation at a constant relaxation time, on HSE06's bands with spin–orbit coupling, as our own script fitted them to its levels and r²SCAN's", "program": "The DFT code and BoltzTraP2 26.3.1", "known_error": "In our only tests with gaps over 1 eV in r²SCAN, on three oxides and TiCoSb, whose gaps reach 2.2 eV, it fell short of all 14 measured coefficients, typically by a third."}, "notes": ["BoltzTraP2 interpolated the bands from 98 k-points that symmetry leaves distinct, and misses further points near the edges by about 3 meV.", "Each mass is that of one parabolic band with as many electrons and the same conductivity or Seebeck coefficient.", "The values without an axis are for grains of all orientations side by side. In so low a symmetry the axes are the conductivity's principal ones, which are found anew at each doping and temperature.", "While one sign of carrier conducts, the coefficient depends on how the relaxation time changes with energy, and not on its length. The second set of values has scattering in proportion to the density of states, which in doped crystals missed measurements by more, nearly always falling short, and sometimes had the wrong sign.", "The highest power factor is sought among the dopings of 10¹⁷ to 10²¹ per cm³ that give the coefficient the carriers' own sign, and leave the Fermi level within 0.5 eV of the gap.", "Doping only moves the Fermi level in the static crystal's bands, which is crude at 10²¹ per cm³. Phonon drag and polarons are left out, and whether the crystal can be so doped or so heated isn't calculated.", "The remaining notes are on the crystal's structure and ground state.", "The gap in r²SCAN is typically 20 to 30% too narrow, by our tests."], "caution": "Some of these results are doubtful; see the notes after them.", "values": {"net_doping_per_cm3": [1e+18, 1e+19, 1e+20, 1e+21], "seebeck_coefficient_microvolt_per_K": {"300 K": [-442, -248, -91, -12], "600 K": [-536, -340, -160, -32], "900 K": [-591, -394, -205, -53]}, "seebeck_coefficient_with_scattering_by_density_of_states_microvolt_per_K": {"300 K": [-390, -200, -54, 21], "600 K": [-479, -283, -109, 19], "900 K": [-531, -334, -148, 4]}, "seebeck_coefficient_by_axis_microvolt_per_K": {"best conducting": {"300 K": [-442, -249, -92, -6], "600 K": [-541, -345, -167, -26], "900 K": [-598, -400, -212, -51]}, "second": {"300 K": [-443, -249, -93, -21], "600 K": [-537, -340, -160, -42], "900 K": [-592, -395, -206, -62]}, "third": {"300 K": [-438, -244, -86, -8], "600 K": [-526, -330, -148, -20], "900 K": [-576, -379, -189, -36]}}, "conductivity_over_relaxation_time_1e18_per_ohm_m_s": {"300 K": [0.041, 0.41, 3.8, 26], "600 K": [0.039, 0.38, 3.6, 24], "900 K": [0.035, 0.35, 3.4, 22]}, "conductivity_over_relaxation_time_by_axis_1e18_per_ohm_m_s": {"best conducting": {"300 K": [0.048, 0.48, 4.5, 35], "600 K": [0.045, 0.45, 4.4, 32], "900 K": [0.043, 0.43, 4.1, 29]}, "second": {"300 K": [0.047, 0.47, 4.4, 31], "600 K": [0.045, 0.45, 4.3, 30], "900 K": [0.041, 0.41, 4.0, 27]}, "third": {"300 K": [0.029, 0.28, 2.5, 12], "600 K": [0.025, 0.25, 2.3, 12], "900 K": [0.022, 0.22, 2.0, 11]}}, "fermi_level_above_the_conduction_band_bottom_eV": {"300 K": [-0.07, 0.0, 0.11, 0.42], "600 K": [-0.19, -0.07, 0.08, 0.41], "900 K": [-0.34, -0.16, 0.04, 0.39]}, "conductivity_mass_in_electron_masses": {"300 K": [0.68, 0.68, 0.74, 1.1], "600 K": [0.73, 0.74, 0.77, 1.2], "900 K": [0.8, 0.8, 0.83, 1.3]}, "seebeck_mass_in_electron_masses": {"300 K": [0.67, 0.67, 0.69, 0.41], "600 K": [0.7, 0.7, 0.72, 0.53], "900 K": [0.71, 0.71, 0.72, 0.6]}, "highest_power_factor_over_relaxation_time_1e10_W_per_m_K2_s": {"300 K": 3.3, "600 K": 9.6, "900 K": 15}, "doping_at_that_power_factor_per_cm3": {"300 K": 4e+19, "600 K": 2e+20, "900 K": 2e+20}, "seebeck_coefficient_at_that_power_factor_microvolt_per_K": {"300 K": -136, "600 K": -130, "900 K": -154}, "gap_of_these_bands_eV": 5.48}, "structure": {"cell": {"a": 6.982, "b": 11.857, "c": 11.108, "beta": 102.64}, "sites": [["Ba", "4e", 0, 0.5339, 0.25], ["Sb", "4c", 0.25, 0.25, 0], ["Sb", "4e", 0, 0.1924, 0.25], ["B", "8f", 0.1175, 0.0273, 0.8915], ["B", "8f", 0.1482, 0.1719, 0.6203], ["O", "8f", 0.0279, 0.2617, 0.5872], ["O", "8f", 0.0768, 0.0621, 0.6232], ["O", "8f", 0.1531, 0.3186, 0.3423], ["O", "8f", 0.1627, 0.0768, 0.3543], ["O", "8f", 0.1939, 0.1824, 0.1486], ["O", "8f", 0.2255, 0.4049, 0.0624]], "relaxed_in": "r²SCAN", "starting_structure": "a measured one from the Crystallography Open Database"}, "ground_state": {"method": "r²SCAN", "program": "dft", "energy_above_hull_meV_per_atom": 0, "magnetic_order": "none"}, "notes_on_the_results": {"notes": ["The bands are r²SCAN's, corrected by a fit to HSE06's own levels at 36 k-points. Near the edges the fit misses a point that is left out of it by about 7 meV, on average.", "The bands have a gap of 5.48 eV, against a gap of 4.34 eV in r²SCAN with spin–orbit coupling.", "Within 0.3 eV of their bottom, the conduction bands have minima at Γ (one valley). Near the valence band's top the fit misses one of HSE06's own levels by 26 meV."]}, "run_times": {"this_property": ["r²SCAN+SOC single point with band energies, 6 runs (38 atoms, 24 k-points): from 29 s (bands at 10 k-points) to 1.7 min (bands at 45 k-points) on 16 vCPUs (Intel Xeon), summing to 6.3 min.", "Gaussian-process model of a hybrid's correction to the bands, 3 runs: 2 s each on 4 vCPUs (AMD EPYC), summing to 6 s.", "HSE06+SOC single point with band energies, 5 runs (38 atoms, 12 k-points, bands at 6 k-points, light settings): 80 s to 4.8 min each on 32 vCPUs, summing to 16 min.", "BoltzTraP2, band interpolation and Boltzmann transport (38 atoms, 22 bands, 98 irreducible k-points): 7 s on 4 vCPUs (AMD EPYC).", "BoltzTraP2, band interpolation and search for valleys (38 atoms, 22 bands, 98 irreducible k-points): 2 s on 4 vCPUs (AMD EPYC).", "Together these used 10 vCPU-hours."]}}